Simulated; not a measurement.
{"formula": "Ti3MnRh2Ga3", "space_group": "P-62m", "property": "optical response and colour of a metal", "method": {"name": "r²SCAN", "program": "dft", "known_error": "In our tests on 21 metals, its reflectance near 633 nm missed the measured one by 4 percentage points in the median, but by 19 to 28 in copper, TiN and AuAl₂, and in an earlier test by 38 in VN."}, "notes": ["The spectrum is that of independent particles, without local fields or spin–orbit coupling. The free electrons' damping isn't calculated, but taken as 0.1 eV. The transitions between bands are smeared by 0.1 eV, and their lifetimes, which would smooth peaks and dips, are left out.", "A reflectance is a flat surface's at normal incidence, and the colour is that of its mirror reflection in daylight. They and ε are means over polarisations. The film is free-standing and has that mean ε, and the sunlight is AM1.5G. The sphere is far smaller than the wavelength, and a value for a range is a mean over photon energy.", "The lowest plasmon is taken as the first energy at which ε₁ rises through zero with an ε₂ under 2, or under 5 if that zero is sharp. The strongest peak of energy loss can lie far higher. Over 8 eV ε₁ often grazes zero, so the plasmon can be many eV wide, and another zero could have counted. Its energy hasn't been tested against measurement."], "values": {"unscreened_plasma_energy_of_free_electrons_eV": 2.64, "least_unscreened_plasma_energy_over_polarisations_eV": 2.34, "polarisation_of_plasmon_and_onset": "along c", "lowest_plasmon_eV": 14.42, "interband_onset_eV": null, "reflectance_percent": {"450 nm": 52, "550 nm": 57, "633 nm": 54, "650 nm": 53}, "permittivity_at_633_nm": {"ε1": 22, "ε2": 27}, "interband_ε2": {"0.5 eV": 28, "0.75 eV": 23, "1 eV": 18, "1.25 eV": 15, "1.5 eV": 19, "2 eV": 29, "3 eV": 23, "5 eV": 10}, "colour_CIELAB": {"L*": 80, "a*": -1, "b*": 4, "C*": 4}, "sunlight_absorbed_by_an_opaque_piece_percent": 48, "daylight_through_a_10_nm_film_percent": 14, "width_of_hyperbolic_range_eV": 0.0, "absorption_of_a_small_sphere_in_water_um2_per_um3": {"400 to 700 nm": 8.4, "700 to 1350 nm": 3.0}, "mean_interband_ε2_from_800_to_2500_nm": 20}, "structure": {"cell": {"a": 7.11, "c": 2.959}, "sites": [["Ti", "3f", 0.2718, 0, 0], ["Mn", "1b", 0, 0, 0.5], ["Rh", "2c", "1/3", "2/3", 0], ["Ga", "3g", 0.627, 0, 0.5]], "relaxed_in": "r²SCAN", "starting_structure": "a calculated one from the Alexandria database"}, "ground_state": {"method": "r²SCAN", "program": "dft", "energy_above_hull_meV_per_atom": 69, "magnetic_order": "none"}, "notes_on_the_results": {"notes": ["The free electrons' plasma energy is 2.64 eV (2.3 across c and 3.2 along c). The plasmon is given for light polarised along c, where the crystal conducts best. That polarisation's ε₁ first rises through zero at 0.66 eV, but with an ε₂ of 15 that is too damped to count as a plasmon. The lowest zero that is sharp, or has little loss, is the plasmon at 14.42 eV.", "Up to 8 eV, the mean ε₂ of the transitions between bands has a local peak of 35 at 2.1 eV. For light polarised along c, the ε₂ of the transitions between bands is already over 1 at 0.3 eV, the lowest energy that is looked at, so no onset is given. A clear window, in which it stays under 1 just above the plasmon, is looked for only where the plasmon lies under 5 eV.", "The absorption of a small sphere of it in water has no strong, clear peak between 0.5 and 5 eV, but rises to 52 μm² per μm³ by 5 eV. The sphere's plasmon needs ε₁ near −3.5 and a small ε₂.", "From 2.72 eV to 3.48 eV, ε₁ is negative for one polarisation and positive for another, and that is the widest of several such stretches. But to count as hyperbolic it has to be larger in size than ε₂ in both, and no such range is 0.05 eV wide. Within that stretch it comes nearest at 3.12 eV, where ε is 6.5 + 26i across c and −3.4 + 19i along c."]}, "run_times": {"this_property": ["r²SCAN single point with independent-particle optics (9 atoms, 540 k-points, 135 bands, k·p interpolation between the k-points): 98 s on 4 vCPUs (AMD EPYC)."]}}